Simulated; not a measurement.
{"formula": "Na2Zn2O3", "space_group": "P2_1/c", "property": "refractive index and optical absorption", "method": {"name": "r²SCAN by independent particles, moved to HSE06's gap, without excitons, local fields, phonons or spin–orbit coupling", "program": "dft", "known_error": "In our tests on 54 crystals with direct gaps over 1.2 eV, it missed the refractive index measured below the gap by 3% on average, while Abbe numbers were about a quarter too high, and absorption near the edge was often only half the measured."}, "notes": ["The onsets share the error of HSE06's gap. In our tests on 31 oxides and halides of Zn, Cd, Ga, In, Ge, Sn or Sb, HSE06's gap was nearly always narrower than the measured one, by 0.55 eV on average.", "The remaining notes are on the crystal's structure and ground state.", "A real form can lie above another if it is made at high pressure or temperature. DFT can also misrank two forms, as r²SCAN puts rutile above anatase, and hcp Co above bcc.", "The gap of an oxide of Zn, Cd, In or tetravalent Sn in r²SCAN is often half the real one."], "structure": {"cell": {"a": 5.782, "b": 5.88, "c": 5.925, "beta": 118.13}, "sites": [["Na", "4e", 0.1383, 0.1565, 0.4037], ["Zn", "4e", 0.3406, 0.6233, 0.5786], ["O", "2a", 0, 0, 0], ["O", "4e", 0.3586, 0.5886, 0.2453]], "relaxed_in": "r²SCAN", "starting_structure": "a calculated one from the Materials Project"}, "values": {"refractive_index_at_long_wavelengths": 1.8, "electronic_permittivity": 3.26, "refractive_index_at_589_nm": 1.88, "refractive_index_at_589_nm_by_polarisation": {"nearly perpendicular to the ab plane": 1.85, "along b": 1.89, "at 6° from a": 1.89}, "birefringence_at_long_wavelengths": 0.04, "birefringence_at_589_nm": 0.046, "abbe_number": null, "onset_of_direct_absorption_at_1_per_μm_eV": 2.77, "onset_above_band_gap_eV": 0.05, "onset_of_direct_absorption_at_10_per_μm_eV": 3.57, "direct_absorption_at_589_nm_per_μm": 0, "efficiency_of_an_ideal_solar_cell_0.5_μm_thick_by_direct_absorption_percent": 7.4}, "ground_state": {"method": "r²SCAN", "program": "dft", "energy_above_hull_meV_per_atom": 6, "magnetic_order": "none"}, "notes_on_the_results": {"notes": ["Every transition is moved up by 1.15 eV, which makes the least direct gap 2.72 eV, as in HSE06. That is also its band gap.", "The transition across r²SCAN's least direct gap, at Γ, is allowed: its Kane energy 2|p|²/m is 1.31 eV, as a mean over polarisations. Another strong transition lies only 0.15 eV higher, and isn't counted.", "Some polarisation reaches 1 per μm at 2.73 eV, and at 3.09 eV all of them do, a spread of 0.36 eV. The first polarisation lies along b and the last along c, 90° apart.", "The mean index rises by 0.0838 from 656 to 486 nm, for an Abbe number of 10.5, which doesn't count, since the crystal absorbs at or near those wavelengths.", "Sunlight (AM1.5G) offers 3.8 mA/cm² above the band gap of 2.72 eV, of which a film 500 nm thick on a mirror, with no reflection at its front, absorbs 3.3. With only the radiative loss of a perfect absorber with that gap, a film's efficiency would be 7.4%.", "The remaining notes are on the crystal's structure and ground state.", "The crystal lies 6 meV per atom above another structure of this formula, one from the Materials Project in space group P4_32_12."]}, "run_times": {"this_property": ["HSE06 single point (14 atoms, 64 k-points): 10 s on 16 vCPUs (AMD EPYC).", "r²SCAN single point with independent-particle optics, 2 runs (14 atoms, 90 k-points): 14 s (1 k-point for the optics, 20 empty bands) and 9.1 min (40 empty bands) on 4 vCPUs (AMD EPYC).", "Together these used 40 vCPU-minutes."]}}